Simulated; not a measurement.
{"formula": "CoU2O6", "space_group": "P321", "property": "magnetic ordering temperature, exchange couplings and magnons", "method": {"name": "r²SCAN+U (U = 2.3 eV on Co and 1 eV on uranium) fit to collinear orders' energies, with a classical Monte Carlo", "program": "The DFT code and UppASD 6.0.2", "known_error": "On oxides and fluorides with a U it was mostly too low, and came within a quarter of the measured ordering temperature for 7 of 9 in our first test but only 1 of 11 in a second, where it gave 0.1 to 2 times the measured one, and it was far too high for a ferromagnetic iodide."}, "notes": ["The couplings are from the energies of collinear orders, with the relaxed crystal held. 24 runs were made, in cells of up to 54 atoms. The k-meshes have 16 to 36 points.", "The Curie–Weiss temperature is much rougher than an ordering temperature, and can have the wrong sign where couplings compete.", "With a U the couplings and magnons may still be too strong. Classical spins order too low, which can hide that in the temperature.", "An element's sites are numbered as they come in the structure.", "The remaining notes are on the crystal's structure and ground state.", "The ground state's moments on uranium are the spins alone, without the orbital moments that spin–orbit coupling brings. The real moments on uranium, and their order, may be quite different, or they may vanish.", "In our tests on oxides, the gap in r²SCAN with a U missed measured ones by 0.5 eV on average, and was about as often too wide as too narrow.", "With spin–orbit coupling a gap in r²SCAN+U is usually too narrow, so it needn't be nearer the real one than the gap without.", "r²SCAN+U can choose the wrong magnetic order, or give one to a crystal that really has none."], "structure": {"cell": {"a": 9.172, "c": 4.988}, "sites": [["Co", "1a", 0, 0, 0], ["Co", "2d", "1/3", "2/3", 0.4946], ["U", "3e", 0.354, 0, 0], ["U", "3f", 0.6882, 0, 0.5], ["O", "6g", 0.1109, 0.5673, 0.2643], ["O", "6g", 0.1007, 0.2236, 0.2238], ["O", "6g", 0.2181, 0.4441, 0.7257]], "relaxed_in": "r²SCAN+U (U = 2.3 eV on Co and 1 eV on uranium)", "starting_structure": "a calculated one from the Materials Project"}, "values": {"curie_temperature_K": null}, "measured": ["The measured magnetic order is antiferromagnetic, multi-sinusoidal, with k = (0, 0, 1/6), at 10 K, by neutron diffraction (Hinatsu et al., Journal of Nuclear Materials, 2009).", "The measured Néel temperature is 32.5 K, by magnetic susceptibility and specific heat (Hinatsu et al., Journal of Nuclear Materials, 2009).", "A real order can be non-collinear, or repeat over a longer distance than any of the few arrangements that are calculated."], "ground_state": {"method": "r²SCAN+U", "program": "dft", "energy_above_hull_meV_per_atom": 0, "magnetic_order": "ferrimagnetic"}, "notes_on_the_results": {"notes": ["Because of the f moments of U, none of the figures below is given as a value.", "They are fitted to E = −Σ J e·e over pairs of unit vectors, so a positive J favours parallel spins. There are 16 couplings, out to 5.5 Å, which take in those of longer bonds. Of the couplings, 7 are too small to tell from none, and taken as none. The fit misses the energies by 0.09 meV per spin, where those energies span 9.7 meV per spin. The spins are Co1 3.0, Co2 3.0, U1 1.0 and U2 1.0 μB, by the orders' net moments. Spin–orbit coupling is left out, and the functional describes the f moments of U badly, so what follows may be far from the truth.", "The chief couplings in meV, each with the first atom's number of such neighbours and how their spins lie: Co2–U2 −0.97 (3 at 3.16 Å, opposed); Co1–U1 −0.91 (3 at 3.25 Å, opposed); Co1–U2 +0.53 (6 at 3.79 Å, parallel); Co2–U1 +2.59 (3 at 3.86 Å, parallel), +0.98 (3 at 3.89 Å, parallel); U1–U2 −1.06 (2 at 3.96 Å, opposed), −1.00 (2 at 3.96 Å, opposed), −0.98 (2 at 3.96 Å, opposed); Co2–Co2 −0.40 (2 at 4.99 Å, parallel).", "All of one atom's couplings add up to: Co1 +5.92, Co2 +12.8, U1 +14.1, U2 +9.07 meV. In such a sum each counts as positive where it favours this order. In the model, parallel spins lie 6.0 meV per spin above this order, with the structure held.", "In the model this order is stable against every small turn, so no spiral, canting or other order lies lower.", "In a classical Monte Carlo (UppASD) it orders at 34 K, against 46 K in mean field. The Curie–Weiss temperature is +5.3 K for these classical spins. In a ferrimagnet the Curie–Weiss temperature describes only the susceptibility far above the transition, and says little about the transition itself.", "Magnons, by UppASD's linear spin-wave theory without anisotropy: their band is 30 meV wide, and the stiffness D of ħω = Dq² is 149 meV Å². That is an exchange stiffness A of 0.49 pJ/m.", "With the same couplings, quantum spins that all had one S would have mean-field and Curie–Weiss temperatures (S + 1)/S times as large as these classical ones. But the model's moments differ in size, and if the real spins do too, no such factor holds."]}, "run_times": {"this_property": ["r²SCAN+U single point, 8 runs (27 atoms, 36 k-points, spin-polarised): 2.9 to 3.5 min each on 4 vCPUs (AMD EPYC), summing to 25 min.", "r²SCAN+U single point, 16 runs (spin-polarised): from 95 s (27 atoms, 36 k-points) to 5.7 min (54 atoms, 18 k-points) on 16 vCPUs (AMD EPYC), summing to 60 min.", "UppASD, classical Heisenberg Monte Carlo temperature scan with the model's ground state and spin waves (9 spins and 47 couplings per cell, supercells of some thousands of spins): 28 s on 16 vCPUs (AMD EPYC).", "Together these used 18 vCPU-hours."]}}